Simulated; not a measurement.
{"formula": "La2Rh4GaAs3", "space_group": "P-4m2", "property": "Bader charges", "method": {"name": "r²SCAN, with Bader's analysis of the density", "program": "our DFT code", "known_error": "In our tests on over 100 crystals, our DFT code's and VASP's mean charges of an element differed by 0.01 e in the median, and by about 0.3 e at most, in perchlorates, where our DFT code's match a calculation with all the electrons."}, "notes": ["Sites are numbered by element in the order of the structure's list, and are given only where an element's atoms differ by 0.05 e or more.", "A Bader charge is not an oxidation state: in a salt it's usually smaller, and in an alloy it also counts how the atoms share the space.", "Our own script averages the atoms' charges, and gives any maximum of the density on a bond between two like atoms of a non-metal or metalloid to those atoms.", "Electrons between the atoms, as in an electride, count as an atom's unless the density has a maximum there."], "caution": "The crystal's structure or ground state is in some doubt; see the notes after the results.", "structure": {"cell": {"a": 4.273, "c": 10.146}, "sites": [["La", "2g", 0, 0.5, 0.2543], ["Rh", "1a", 0, 0, 0], ["Rh", "1b", 0.5, 0.5, 0], ["Rh", "2g", 0, 0.5, 0.6258], ["Ga", "1c", 0.5, 0.5, 0.5], ["As", "1d", 0, 0, 0.5], ["As", "2g", 0, 0.5, 0.8673]], "relaxed_in": "r²SCAN", "starting_structure": "a calculated one from the Alexandria database"}, "values": {"mean_charges_e": {"La": 1.59, "Rh": -0.6, "Ga": 0.32, "As": -0.37}, "charges_of_unlike_sites_e": {"Rh1": -0.38, "Rh2": -0.38, "Rh3": -0.82}, "mean_basin_volumes_Å3": {"La": 20.7, "Rh": 18.9, "Ga": 14.1, "As": 18.1}}, "ground_state": {"method": "r²SCAN", "program": "our DFT code", "energy_above_hull_meV_per_atom": 51, "magnetic_order": "antiferromagnetic", "kind_of_order_is_decided_in_this_method": false}, "notes_on_the_results": {"notes": ["The remaining notes are on the crystal's structure and ground state.", "The magnetic order is undecided, since the lowest states are too close to rank with confidence. Only some starts reach its moments, and DFT often gives such a metal moments that the real one lacks, so this one's may not be real."]}, "run_times": {"this_property": ["Our DFT code, r²SCAN single point with Bader charges (20 atoms, 256 k-points, spin-polarised): 62 s on 16 vCPUs (AMD EPYC)."]}}